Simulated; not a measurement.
{"formula": "Lu2MoO6", "space_group": "I4_1/acd", "property": "spin–orbit splittings at the band edges", "method": {"name": "r²SCAN with spin–orbit coupling", "program": "dft", "known_error": "In our tests on 11 semiconductors with no atom heavier than tellurium, r²SCAN's split-off energies were typically 5% under the measured ones (in Carrier and Wei, arXiv:cond-mat/0403409), while its gaps are usually too narrow, and its spin splittings have had only one test against measurement (Sakano et al., arXiv:1205.3005)."}, "notes": ["The bands, and so the gap, were made self-consistent with spin–orbit coupling, with no atom moved.", "The crystal has an inversion, which with time reversal keeps every level twofold, so no band's spins are split.", "r²SCAN puts lutetium's filled 4f level too high, so it may form the valence top here or mix into it, where a real crystal's doesn't.", "Coordinates of k are in the reciprocal axes of the conventional cell.", "The remaining notes are on the crystal's structure and ground state.", "The gap in r²SCAN is typically 20 to 30% too narrow, by our tests."], "values": {"r²SCAN_gap_without_the_coupling_eV": 2.42, "r²SCAN_gap_with_the_coupling_eV": 2.36, "valence_top_at": "near k = (0.5, 0, 0.17)", "conduction_bottom_at": "zone-boundary point k = (0, 0, 1)", "valence_spin_splitting_meV": 0, "valence_spin_splitting_coefficient_α_eV_Å": 0, "conduction_spin_splitting_meV": 0, "conduction_spin_splitting_coefficient_α_eV_Å": 0}, "structure": {"origin_choice": 2, "cell": {"a": 5.372, "c": 30.573}, "sites": [["Lu", "16d", 0, 0.25, 0.0361], ["Mo", "8a", 0, 0.25, 0.375], ["O", "16e", 0.2412, 0, 0.25], ["O", "32g", 0.1736, 0.0654, 0.8371]], "relaxed_in": "r²SCAN", "starting_structure": "a guess, made by putting other elements into another crystal's structure, and relaxing or resizing it with learned potentials"}, "ground_state": {"method": "r²SCAN", "program": "dft", "energy_above_hull_meV_per_atom": 23, "magnetic_order": "none"}, "notes_on_the_results": {"notes": ["Without the coupling, neither edge is a threefold level that lies clear of the other bands, so no split-off energy is given.", "The remaining notes are on the crystal's structure and ground state.", "The crystal lies 23 meV per atom above another structure of this formula, one from the Materials Project in space group C2/c."]}, "run_times": {"this_property": ["r²SCAN+SOC single point with band energies (36 atoms, 25 k-points, with a search for the band edges over many further k-points): 32 s on 16 vCPUs (AMD EPYC)."]}}